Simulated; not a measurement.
{"formula": "Na2SrSn4", "space_group": "C2/c", "property": "band gap", "method": {"name": "HSE06, without phonons or spin–orbit coupling, but for the values that name the coupling", "program": "dft", "known_error": "In our tests HSE06 closed several narrow gaps, of up to 0.3 eV, and an optical one of 0.75 eV. A zero can also be false where the real crystal has a lower symmetry."}, "values": {"band_gap_eV": 0.0, "band_gap_with_spin_orbit_eV": 0.0}, "structure": {"cell": {"a": 18.993, "b": 6.765, "c": 6.62, "beta": 94.23}, "sites": [["Na", "8f", 0.2011, 0.0988, 0.1988], ["Sr", "4e", 0, 0.2743, 0.25], ["Sn", "8f", 0.0779, 0.7909, 0.2728], ["Sn", "8f", 0.1534, 0.48, 0.5144]], "relaxed_in": "r²SCAN", "starting_structure": "a measured one from the Crystallography Open Database"}, "ground_state": {"method": "r²SCAN", "program": "dft", "energy_above_hull_meV_per_atom": 16, "band_gap_eV": 0.0, "band_gap_with_spin_orbit_eV": 0.0, "magnetic_order": "none"}, "notes_on_the_results": {"notes": ["The valence and conduction bands overlap, by at least 0.29 eV.", "When HSE06 is made self-consistent with spin–orbit coupling, any gap is still under 0.05 eV."]}, "run_times": {"this_property": ["HSE06 single point with band energies (14 atoms, 36 k-points, bands at 7 k-points): 5.0 min on 16 vCPUs (AMD EPYC).", "HSE06+SOC single point with band energies (14 atoms, 36 k-points, bands at 1 k-point): 27 min on 32 vCPUs (AMD EPYC).", "Together these used 16 vCPU-hours."]}}